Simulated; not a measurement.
{"formula": "Y4Ga2O9", "space_group": "P2_1/c", "property": "point defect", "of": {"defect": "Ga vacancy", "site": ["Ga", "4e", 0.0851, 0.6729, 0.3914]}, "method": {"name": "r²SCAN supercell at one k-point, searched from several starting structures in PBEsol, corrected for its size, and set against HSE06's band edges", "program": "VASP 6.6.1, with our DFT code for the band edges and the permittivity, and pydefect 0.10.1 for the correction"}, "notes": ["At a charge of −1 or above, the vacancy's holes can bond the anions around it in many ways. So further starting structures brought those anions together, or moved one towards the empty site. The most promising new structures, if any, were also relaxed in r²SCAN, and count where it finds them clearly lower. A still lower one isn't ruled out.", "The remaining notes are on the crystal's structure and ground state.", "The gap in r²SCAN is typically 20 to 30% too narrow, by our tests."], "caution": "Some of these results are doubtful; see the notes after them.", "structure": {"cell": {"a": 7.359, "b": 10.535, "c": 11.307, "beta": 107.87}, "sites": [["Y", "4e", 0.0841, 0.115, 0.4095], ["Y", "4e", 0.236, 0.6183, 0.7201], ["Y", "4e", 0.2741, 0.1001, 0.7995], ["Y", "4e", 0.4079, 0.6309, 0.058], ["Ga", "4e", 0.0851, 0.6729, 0.3914], ["Ga", "4e", 0.4463, 0.1678, 0.1209], ["O", "4e", 0.0251, 0.5149, 0.3266], ["O", "4e", 0.0351, 0.2345, 0.7478], ["O", "4e", 0.1179, 0.7393, 0.5455], ["O", "4e", 0.1882, 0.0058, 0.6052], ["O", "4e", 0.3136, 0.2356, 0.9719], ["O", "4e", 0.3213, 0.7315, 0.387], ["O", "4e", 0.3342, 0.0009, 0.3915], ["O", "4e", 0.4333, -0.0018, 0.141], ["O", "4e", 0.4783, 0.2467, 0.7688]], "relaxed_in": "r²SCAN", "starting_structure": "a calculated one from the Materials Project"}, "values": {"host_band_gap_eV": 5.34, "stable_charges": [3, 2, 1, 0, -1, -2, -3], "further_charges_may_be_stable": true, "transition_levels": [{"charges": "+3/+2", "above_valence_band_eV": 0.91, "below_conduction_band_eV": 4.43}, {"charges": "+2/+1", "above_valence_band_eV": 0.95, "below_conduction_band_eV": 4.39}, {"charges": "+1/0", "above_valence_band_eV": 1.66, "below_conduction_band_eV": 3.68}, {"charges": "0/-1", "above_valence_band_eV": 1.96, "below_conduction_band_eV": 3.38}, {"charges": "-1/-2", "above_valence_band_eV": 2.28, "below_conduction_band_eV": 3.06}, {"charges": "-2/-3", "above_valence_band_eV": 2.52, "below_conduction_band_eV": 2.82}], "formation_energy_with_fermi_level_at_valence_band_top_eV": {"+3": 0.75, "+2": 1.66, "+1": 2.61, "0": 4.26, "-1": 6.22, "-2": 8.5, "-3": 11.02}, "formation_energy_with_fermi_level_in_mid_gap_eV": 3.01, "growth_for_these_energies": {"favours_the_defect": "most", "chemical_potentials_from_elements_at_0_K_eV": {"Ga": -3.82}, "in_equilibrium_with": ["the phases into which the crystal would decompose, in its place", "O₂ gas at 1000 K and 1 bar", "solid Y₂O₃ from the Materials Project", "solid Y₃Ga₅O₁₂ from the Materials Project"]}, "opposite_growth": {"chemical_potentials_from_elements_at_0_K_eV": {"Ga": 0.0}, "in_equilibrium_with": ["the phases into which the crystal would decompose, in its place", "elemental Ga"], "adds_to_formation_energy_eV": 3.82}, "unpaired_electrons": {"+3": 0, "+2": 1, "+1": 0, "0": 1, "-1": 0, "-2": 1, "-3": 0}, "capture_of_a_carrier": {"charge_before": -2, "captures": "electron", "zero_phonon_line_eV": 2.82, "relaxation_energy_eV": 1.3, "mean_phonon_energy_meV": 54, "huang_rhys_factor": 23.9, "classical_barrier_to_nonradiative_capture_eV": 0.44, "emission_peak_if_radiative_eV": 1.52, "emission_width_at_300_K_eV": 0.71}}, "ground_state": {"method": "r²SCAN", "program": "our DFT code", "energy_above_hull_meV_per_atom": 29, "magnetic_order": "none"}, "notes_on_the_results": {"notes": ["Charges from +3 to −3 were calculated, in a supercell of 120 atoms whose images lie 11.4 Å apart. There, at one mean-value k-point, away from Γ, VASP relaxed 56 defect structures with PBEsol, and then, with r²SCAN, the best at each charge that the defect held. A relaxation stops, often at its first step in the second functional, once it is predicted to gain under 4 meV more in the first or 8 meV in the second, and that gain is counted. One that runs out of steps may have up to 50 meV left. The size correction (after Kumagai and Oba) uses a static permittivity of 12.8 to 14.7 by axis. Of two sites it is on the one that is lowest at a charge of −3, by 0.73 eV in PBEsol. Its other charges were started only there, and on another site its levels may differ.", "Aligned by the mean electrostatic potential, HSE06's valence-band top lies 0.76 eV below r²SCAN's, and its conduction-band bottom 0.31 eV above r²SCAN's, whose gap is 4.26 eV with the supercell's settings. Unless it is said below, a deep level stays put while those edges move, so its depth changes by that edge's shift.", "At a charge of −3, its 4 nearest O (at first 1.82 to 1.86 Å away) move by 0.1 to 0.4 Å outwards. At a charge of −2, with one unpaired electron and 60% of the atoms' spin on one O, its 4 nearest O (at first 1.82 to 1.86 Å away) move by up to 0.4 Å outwards. At a charge of −1, its 4 nearest O (at first 1.82 to 1.86 Å away) move by up to 0.4 Å outwards and 0.3 Å inwards, and two O have formed a bond of 1.50 Å. At a charge of 0, with one unpaired electron and 55% of the atoms' spin on one O, one O atom nearby moves 1.1 Å towards the site, and then has 1 O at 1.40 Å. At a charge of +1, one O atom nearby moves 1.4 Å towards the site, and then has 2 O at 1.45 to 1.48 Å, while one other O atom moves 1.0 Å.", "These energies put the crystal 29 meV per atom above its competing phases of other formulas, which is within the functional's error, so it is taken as level with them, which narrows the chemical potentials' range or fixes them.", "At a charge of −2 the defect can capture an electron from the conduction-band bottom, which frees 2.82 eV. The atoms then move, by 3.4 amu^½ Å in mass-weighted distance, and give 1.30 eV to phonons, so the emission peaks at 1.52 eV. Of that relaxation, 0.33 eV is the correction for the cell's size, mostly for the ions' polarisation beyond it. The motion and its forces are only those within the cell. By the forces that set off that motion, the phonons' mean energy is 54 meV, and so the Huang–Rhys factor is 24. That makes the band 0.63 eV wide at half its height in the cold, and 0.71 eV at 300 K. The two states' parabolas cross 0.44 eV up, which is the classical barrier to capture without light. Any error in HSE06's gap passes into these energies. Stiff modes rule the phonons' mean energy, so the Huang–Rhys factor is a lower bound. The electron is taken from its band's edge, though by this method it first traps itself in this crystal, by 0.65 eV, which would lower the zero-phonon line by as much. In our tests in GaN, this method's emission peaks were 0.15 to 0.9 eV too low.", "With the Fermi level at the conduction-band bottom, Y on Ga's site and a distant vacancy of Y together cost 1.4 eV less, so there this vacancy may turn into such a pair.", "O₂ is taken as no richer than at 1000 K and 1 bar, and all else is at 0 K. With the Fermi level less than 1.66 eV below the conduction-band bottom its energy is below zero, so it would form until it had pushed the Fermi level back.", "By this method, the last hole at a charge of +3 and +2 is bound hardly more deeply, if at all, than one that traps itself in the perfect crystal, which gains 0.83 eV with its self-interaction avoided. So it may belong or pass to the host, and those charges may not be stable. The charge +2 is stable by only 0.02 eV, which is within this method's error, so it may not be stable at all. Its structure at a charge of +3 and +2 isn't described here, and may differ by bonds that are broken or made. Only the nearest neighbours are listed, so longer bonds may be left out. HSE06 often makes so wide a gap too narrow, by a few tenths of an eV or, in the widest, by over 2 eV, so levels may lie further from one edge or both than is given, and one just inside the true gap may be missed. The edges' error also passes into the formation energies of charged states, and of those with a shallow or localised carrier."], "on_the_method": {"known_error": "This sort of defect wasn't checked systematically, but donors' levels deeper than 0.1 eV were 0.4 eV from measured ones on average, and anion vacancies' 0.6 eV; formation energies were 0.5 eV off for Schottky and Frenkel pairs, nearly all in halides, and a like calculation of neutral oxygen vacancies was 0.8 eV off."}}, "run_times": {"this_property": ["Our DFT code, r²SCAN single point (60 atoms, 12 k-points): 13 s on 16 vCPUs (Intel Xeon).", "Our DFT code, HSE06 single point with band energies (60 atoms, 6 k-points, bands at 1 k-point): 2.7 min on 32 vCPUs (Intel Xeon).", "Our DFT code, r²SCAN single point with band energies (60 atoms, 24 k-points, bands at 4 k-points): 22 s on 16 vCPUs (Intel Xeon).", "Our DFT code, r²SCAN DFPT Γ-point phonons, permittivity and Born charges with their ground state (60 atoms, 12 k-points, further k-points of its own for the field's response): 8.4 min on 16 vCPUs (Intel Xeon).", "pydefect, finite-size charge corrections, 62 runs: 2 to 4 s each on 4 vCPUs, summing to 2.5 min.", "Its runs, timed or not, include those on the perfect crystal, and any on an element, but not those behind its hull of competing phases."]}}